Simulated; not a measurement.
{"formula": "Ag2Ga2Te3Se", "space_group": "C2", "property": "point defect", "of": {"defect": "F on Se's site"}, "method": {"name": "HSE06 supercell at one k-point, with the atoms held where r²SCAN+rVV10 left them after a search in PBEsol, and corrected for its size", "program": "VASP 6.6.1, with our DFT code for the band gap and the permittivities, and pydefect 0.10.1 for the correction", "known_error": "Twenty donors' levels were 0.13 eV from measured ones on average, but the eight deeper than 0.1 eV were 0.3 off and the worst 1.2."}, "notes": ["Charges from +1 to −1 were calculated, in a supercell of 48 atoms whose images lie 11.6 Å apart. There, at one mean-value k-point, away from Γ, VASP relaxed twelve defect structures with PBEsol, and then, with r²SCAN+rVV10, the best at each charge that the defect held. A relaxation stops, often at its first step in the second functional, once it is predicted to gain under 4 meV more in the first or 8 meV in the second, and that gain is counted. One that runs out of steps may have up to 50 meV left. The size correction (after Kumagai and Oba) uses a static permittivity of 11.6 to 12.0 by axis.", "Only the nearest neighbours are listed, so longer bonds may be left out.", "The remaining notes are on the crystal's structure and ground state.", "r²SCAN+rVV10 puts Cu's and Ag's filled d levels too high, so such a compound's gap is typically 0.6 to 1.1 eV too narrow, and can close.", "With spin–orbit coupling a gap in r²SCAN+rVV10 is usually too narrow, so it needn't be nearer the real one than the gap without."], "structure": {"cell": {"a": 13.197, "b": 6.291, "c": 6.198, "beta": 117.02}, "sites": [["Ag", "4c", 0.1179, 0, 0.857], ["Ga", "4c", 0.1218, 0.4778, 0.3822], ["Te", "2a", 0, 0.7118, 0], ["Te", "4c", 0.2499, 0.7345, 0.7341], ["Se", "2b", 0, 0.2663, 0.5]], "relaxed_in": "r²SCAN+rVV10", "starting_structure": "a calculated one from the Open Quantum Materials Database"}, "values": {"host_band_gap_eV": 1.26, "stable_charges": [1, -1], "transition_levels": [{"charges": "+1/-1", "above_valence_band_eV": 0.87, "below_conduction_band_eV": 0.39}]}, "ground_state": {"method": "r²SCAN+rVV10", "program": "our DFT code", "energy_above_hull_meV_per_atom": 9, "magnetic_order": "none"}, "notes_on_the_results": {"notes": ["VASP then ran HSE06 on three of the defect's structures and on the perfect cell, with the atoms held. Those are the states that were stable in r²SCAN or might become so, and the hybrid hasn't tested any other charge. The valence-band top is the perfect cell's highest level, moved by r²SCAN's step from its k-point to the true top, and the gap of 1.3 eV is HSE06's by our DFT code. These values leave out spin–orbit coupling, which narrows the ground state's gap by 0.14 eV.", "As the Fermi level rises through the gap, the defect's charge goes from +1 to −1. (+1/−1) lies 0.87 eV above the valence-band top and 0.39 eV below the conduction-band bottom. It takes more than one electron at once (negative U), and there the charge 0 lies 0.32 eV higher.", "Counting from the valence-band top, the study from r²SCAN+rVV10's energies, in the same gap, has (+1/−1) at 0.72 eV.", "At a charge of +1, it has 2 Ga at 2.00 Å, where Se had 2 Ga at 2.44 Å and 2 Ag at 2.65 Å (of which 2 Ag are now 3.99 to 4.05 Å away), and lies 0.9 Å off the site, and 2 Ag atoms have moved 0.7 Å away from the defect's site. At a charge of −1, it has 2 Ga at 1.90 to 2.16 Å, where Se had 2 Ga at 2.44 Å and 2 Ag at 2.65 Å (of which 2 Ag are now 3.51 to 3.71 Å away), and lies 1.0 Å off the site, and one Ga atom has moved 1.6 Å towards the defect's site."]}, "run_times": {"this_property": ["Our DFT code, r²SCAN single point, 2 runs (8 atoms): 12 s (48 k-points) and 27 s (180 k-points) on 4 vCPUs (AMD EPYC).", "Our DFT code, r²SCAN single point with band energies (8 atoms, 120 k-points, bands at 157 k-points): 16 s on 16 vCPUs (AMD EPYC).", "Our DFT code, r²SCAN single point with band energies, 2 runs (8 atoms): 22 s (120 k-points, bands at 5 k-points) and 23 s (75 k-points, bands at 4 k-points) on 4 vCPUs (AMD EPYC).", "Our DFT code, HSE06 single point with band energies (8 atoms, 75 k-points, bands at 1 k-point): 2.2 min on 16 vCPUs (AMD EPYC).", "Our DFT code, HSE06 single point (8 atoms, 75 k-points): 2.1 min on 16 vCPUs (AMD EPYC).", "Our DFT code, r²SCAN DFPT Γ-point phonons, permittivity and Born charges with their ground state (8 atoms, 180 k-points, further k-points of its own for the field's response): 4.6 min on 16 vCPUs (AMD EPYC).", "pydefect, finite-size charge corrections, 14 runs: 2 to 4 s each on 4 vCPUs, summing to 40 s.", "Its runs, timed or not, include those on the perfect crystal, and the semilocal search for the defect's structures."]}}